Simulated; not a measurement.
{"formula": "Cd2ZnS3", "space_group": "Imm2", "property": "lattice thermal conductivity", "of": {"temperature_K": 300}, "method": {"name": "the phonons' Boltzmann equation with three-phonon, four-phonon and isotope scattering, and wave-like tunnelling between branches, on forces from r²SCAN", "program": "The DFT code, phono3py 4.13 and FourPhonon 1.3, with our own scripts for the force constants", "known_error": "In our test of r²SCAN near 300 K on 44 crystals that are bonded in three dimensions, it lay typically 13% above single crystals' measured values and 50% above polycrystals', and one in ten was off by a factor of 2."}, "notes": ["Cd and Zn are ordered here on sites with like surroundings, over which a real sample may mix them at random. The conductivity is the ordered model's. Scattering by disorder is left out, so the disordered alloy's may be several times lower, above all where it mixes unlike masses.", "The conductivity is a mean over directions, for the perfect lattice as it is at 0 K, whether or not that survives to this temperature.", "The force constants were fitted to the forces in 244 randomly displaced supercells, with Born charges found by perturbation theory with r²SCAN.", "The strongest bonds set the cubic forces' share, which says little of a loosely held atom.", "The carriers' medians are weighted by the heat that each mode carries, and that of the free path needn't be the product of the other two. These medians follow whichever modes still carry the heat, so more scattering can raise them.", "Branches are counted from the lowest at each wavevector.", "The phonons' mesh has 2,210 wavevectors, and a listed mode's share of the heat is that of all its equivalent wavevectors together. The modes nearest Γ also stand for the longer waves that the mesh misses, so their shares, and those of the lowest frequencies, depend on the mesh. The four-phonon rates are sampled at random, so the lifetime and share of a mode that is scattered mostly that way can be far off.", "Tunnelling between branches is in the conductivity, and is left out of the shares of the heat and of the medians.", "The grains' walls are taken to scatter every phonon. The values by axis within one grain have the bulk crystal's tunnelling.", "An element's sites are numbered in the order in which the structure lists them.", "Wavevectors q are in the reciprocal axes of the conventional cell. After ≡ comes the shortest equivalent one.", "The remaining notes are on the crystal's structure and ground state.", "The gap in r²SCAN is typically 20 to 30% too narrow, by our tests."], "values": {"conductivity_W_per_m_K": 10, "conductivity_by_axis_W_per_m_K": {"a": 11, "b": 9.2, "c": 10}, "isotopically_pure_conductivity_W_per_m_K": 11, "conductivity_in_100_nm_grains_W_per_m_K": 4.5, "conductivity_by_axis_within_one_100_nm_grain_W_per_m_K": {"a": 5.4, "b": 3.9, "c": 4.3}, "frequency_below_which_heat_is_carried_in_100_nm_grains_cm-1": {"50%": 51, "90%": 112}, "percent_of_heat_by_the_lowest_three_branches_in_100_nm_grains": 61, "lattice_thermal_diffusivity_mm2_per_s": 6.1, "isochoric_heat_capacity_MJ_per_m3_K": 1.64, "heat_carriers": {"median_free_path_nm": 150, "median_speed_km_per_s": 2.1, "median_lifetime_ps": 64, "percent_of_heat_capacity_that_carries_half_the_heat": 0.9}, "frequency_below_which_heat_is_carried_cm-1": {"50%": 38, "90%": 79}, "percent_of_heat_by_frequency_cm-1": {"0 to 20": 15, "20 to 40": 40, "40 to 60": 25, "60 to 80": 10, "80 to 100": 4, "100 to 120": 2, "over 120": 4}, "percent_of_heat_by_branch": {"1": 25, "2": 30, "3": 24, "4": 7, "5": 4, "6": 2, "7 to 18": 8}, "modes_that_carry_the_most_heat": [{"branch": 3, "at": "q = (1/17, 1/5, 1/13)", "equivalent_wavevectors": 8, "frequency_cm-1": 38, "speed_km_per_s": 4.3, "lifetime_ps": 89, "percent_of_heat": 2.5}, {"branch": 3, "at": "q = (0, 1/5, 0)", "equivalent_wavevectors": 2, "frequency_cm-1": 25, "speed_km_per_s": 4.5, "lifetime_ps": 200, "percent_of_heat": 2.3}, {"branch": 3, "at": "q = (1/17, 0, 1/13)", "equivalent_wavevectors": 4, "frequency_cm-1": 33, "speed_km_per_s": 4.8, "lifetime_ps": 120, "percent_of_heat": 2.2}, {"branch": 2, "at": "q = (0, 0, 1/13)", "equivalent_wavevectors": 2, "frequency_cm-1": 11, "speed_km_per_s": 2.5, "lifetime_ps": 830, "percent_of_heat": 2.2}, {"branch": 3, "at": "q = (0, 0, 1/13)", "equivalent_wavevectors": 2, "frequency_cm-1": 19, "speed_km_per_s": 4.3, "lifetime_ps": 280, "percent_of_heat": 2.1}, {"branch": 3, "at": "q = (0, 1/5, 1/13)", "equivalent_wavevectors": 4, "frequency_cm-1": 35, "speed_km_per_s": 4.8, "lifetime_ps": 92, "percent_of_heat": 1.9}, {"branch": 3, "at": "q = (1/17, 1/5, 0)", "equivalent_wavevectors": 4, "frequency_cm-1": 31, "speed_km_per_s": 4.1, "lifetime_ps": 120, "percent_of_heat": 1.9}, {"branch": 3, "at": "q = (1/17, 0, 0)", "equivalent_wavevectors": 2, "frequency_cm-1": 23, "speed_km_per_s": 4.5, "lifetime_ps": 180, "percent_of_heat": 1.9}], "heat_capacity_weighted_anharmonic_linewidth_percent_of_frequency": 1.0, "cubic_forces_at_classical_thermal_displacements_percent_of_harmonic": 22, "four_phonon_percent_of_heat_carrying_phonons_scattering": 25, "tunnelling_percent_of_conductivity": 1}, "structure": {"cell": {"a": 4.013, "b": 12.119, "c": 5.743}, "sites": [["Cd", "4d", 0, 0.3368, 0], ["Zn", "2a", 0, 0, 0.0013], ["S", "2b", 0, 0.5, 0.7219], ["S", "4d", 0, 0.1578, 0.7689]], "relaxed_in": "r²SCAN", "starting_structure": "a calculated one from the Alexandria database"}, "ground_state": {"method": "r²SCAN", "program": "dft", "energy_above_hull_meV_per_atom": 12, "magnetic_order": "none"}, "notes_on_the_results": {"notes": ["The conductivity would be 38% higher without four-phonon scattering, and 1% lower in the relaxation-time approximation.", "Our own correction for the longest sound waves, which phono3py's mesh samples poorly, gives 11% of the conductivity.", "By the fitted force constants, the lowest optical mode at Γ is 52 cm⁻¹, moving the atoms mostly along a, with 87% of its kinetic energy on Cd and 13% on S (13% on S2); and the lowest mode of the waves that double the cell, at the zone-boundary point q = (0, 0, 1) ≡ (0, 1, 0), is 38 cm⁻¹, moving the atoms mostly along a, with 59% of its kinetic energy on Cd, 21% on S (13% on S2) and 19% on Zn. Under 40 cm⁻¹ the fit can be off by tens of cm⁻¹, and can hide a weak instability.", "A separate calculation of its harmonic spectrum, by frozen waves, found no imaginary mode at its own wavevectors."]}, "run_times": {"this_property": ["Drawing of randomly displaced supercells: 1 s on 4 vCPUs (AMD EPYC).", "r²SCAN single point, 244 runs: from 9 s (18 atoms, 12 k-points) to 31 s (30 atoms, 12 k-points) on 4 vCPUs (AMD EPYC), summing to 72 min.", "r²SCAN single point, 4 runs: from 9 s (18 atoms, 48 k-points) to 21 s (30 atoms, 32 k-points) on 16 vCPUs (AMD EPYC), summing to 60 s.", "r²SCAN DFPT permittivity and Born charges with their ground state (6 atoms, 120 k-points, 540-point k-mesh for the density and further k-points of its own for the field's response): 31 s on 16 vCPUs (AMD EPYC).", "phono3py and FourPhonon, phonon Boltzmann transport with three-phonon scattering and randomly sampled four-phonon processes, after a fit of force constants to given forces (6 atoms, 2,210 three-phonon q-points): 8.3 min on 16 vCPUs (Intel Xeon).", "Together these used 7.4 vCPU-hours."]}}